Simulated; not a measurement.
{"property": "core-level binding energies and their shifts (XPS)", "surface": "amorphous Al₂O₃ with 7.2 OH per nm²", "species": "CF2 (difluorocarbene), after a reaction on the surface. It has become CH2F2O (with H2O from the slab, with no bond to the surface). Within the slab 2 Al–O and 1 O–H bonds opened.", "structure_from": "r²SCAN+rVV10 in our DFT code relaxed it, after a search with a learned potential. That search was for the whole adsorbate and met this product on the way, so other products may lie lower, and the barrier to it wasn't calculated. In that functional it lies at -2.57 eV from the clean slab and the free adsorbate.", "series": ["Core levels of the products of the adsorption of CFx on amorphous Al₂O₃ with 7.2 OH per nm², changing the number of F", "Core levels of the products of the adsorption of CF2 on hydroxylated amorphous oxides, changing the oxide", "Core levels of the products of the adsorption of CF2 on hydroxylated Al₂O₃, changing its form and face", "Core levels of the products of the adsorption of CF2 on amorphous Al₂O₃, changing how the surface is ended"], "slab": "The slab was cut from a glass that the learned potential PET-MAD-S 1.6 quenched from the melt, and that r²SCAN+rVV10 relaxed to zero stress. Its lower part is held, and carries three split water molecules. That potential placed the water, and annealed the slab, and r²SCAN+rVV10 then chose among several forms. Here its cell has 36 Al, 61 O, 14 H, C and 2 F in all, on 1.11 nm², which makes 0.90 of the added species per nm². This is one patch of 1.1 nm² of one glass, whose sites differ from each other and from other patches'. The clean face is metastable, as a rearranged form of a slab of 111 atoms lies about 1.0 eV lower in r²SCAN+rVV10.", "definition": "A binding energy is the energy that takes one electron out of that atom's core shell, with the other electrons relaxed and the nuclei held, as in the main line of an X-ray photoelectron spectrum (XPS). It counts from the clean face's vacuum level, with the substrate's own lines held where they are on the clean face, as spectra are aligned in practice. A measured spectrum counts from the sample's Fermi level, and so lies several eV lower, so it's the distances between the lines here, the substrate's included, that compare with one. A shift is this line less the other, so that a positive one is a higher binding energy. Its initial-state part is the change in the depth of the shell's Kohn–Sham level without a hole, and its final-state part is the rest, which is negative where the hole is better screened. Satellites, multiplets and vibrations are left out.", "method": "Plane-wave PAW DFT in VASP 6.6.1, in r²SCAN, HSE06 and PBEsol, all on that one structure, with a cutoff of 450 eV, real-space projectors, Gaussian smearing of 0.05 eV, the Γ point, and the Coulomb kernel cut off across the vacuum. The PAW files are Al_GW, O, H, C and F. Each energy is the difference of two self-consistent total energies, with and without the hole (ΔSCF). The hole is spherical and has no spin, and the rest of the core is frozen. The runs have no spin. The electron leaves the slab. Our own classical correction turns the thin slab, with a hole in every cell, into a thick solid with one hole. It treats the hole as a charge in a layered dielectric (after Komsa and Pasquarello, Phys. Rev. Lett. 110, 095505, 2013), whose permittivity is the slab's own answer to a field in r²SCAN. With a hole the bands' fillings are held, with few or no empty bands, so VASP's warnings of too few bands and of their order are expected. The energy is minimised until a step gains under 3 meV, or for at most 16 steps (twice, if those still gain over 30), in PBEsol from the ground state's orbitals, and then in each other functional from the last one's. That aims at the state which grows out of the ground state, though where the hole pulls an empty level down, electrons can drift into it. Charges are Bader's, from critic2, and count the hole's own. They're only a rough guide to a shift, since a hole makes its atom's basin swell, and the border between two atoms of one element moves easily. So a species' gain of Bader electrons overstates what the hole draws from the slab, most of all where its atom is bonded to the surface. A bond here is a distance within about 0.4 Å of the sum of two covalent radii.", "scale": "The calculation gives only differences, so each functional is made to match one measured line of each element, which no shift depends on: C 1s at 290.84 eV in CH4 gas (as given by Wang and Chong, 2025); F 1s at 694.31 eV in HF gas (as given by Beach, 1985); O 1s at 539.9 eV in H2O gas (as given by Ozaki et al., 2016); Al 2p3/2 at 72.7 eV from the Fermi level in aluminium (as given by Preobrajenski et al., 2021), with HSE06 made to match r²SCAN on AlCl3 gas instead. ", "known_errors": "Our lab check was on OH, water and small molecules on oxides, half of them on TiO₂. r²SCAN missed 14 measured shifts between two lines of one element in one sample by 0.30 eV on average, or 11% of their mean size (HSE06 by 0.31 eV and PBEsol by 0.29 eV), and by 1.1 at most, and had the right sign in 14 of the 14 of 0.2 eV or more. It missed 4 distances between lines of unlike elements by 0.34 eV on average, or 0.16% (HSE06 by 0.26 eV and PBEsol by 0.53 eV), and by 0.5 at most. That met our own marks. It had no case like this one, with such a species on this sort of substrate, so these values' errors may be larger. The scale of Al is set in a metallic crystal, and carries over to other materials less well. On such scales r²SCAN's binding energies of gases were off from measurements by -0.1 to +0.1 eV for Sn, -1.2 to -0.3 eV for Ti, -1.1 to -0.3 eV for Cr, +0.3 to +0.4 eV for Fe and +0.2 to +0.9 eV for Co (at most 0.3%), and no other element was tested. A distance between such a line and another element's has that error too, and shifts between like compounds should be surer. On the molecules by which we chose the PAW files, r²SCAN's shifts differed on average from those of all-electron PySCF, whose whole core relaxes, by 0.05 eV for C (1%; 10 molecules; 0.03 eV in the final-state part alone), 0.03 eV for F (3%; 8 molecules; 0.01 eV in the final-state part alone), 0.03 eV for O (2%; 8 molecules; 0.05 eV in the final-state part alone) and 0.15 eV for Al (6%; 6 molecules; 0.09 eV in the final-state part alone). In tests on a few insulators and semiconductors, a line moved by 0.03 eV on average and 0.16 at most with the holes twice as far apart, at the same coverage (21 holes, in PBEsol); by 0.03 eV on average and 0.10 at most with a thicker slab (9 holes, in PBEsol); by 0.01 eV on average and 0.08 at most with a finer k-mesh (15 holes, in PBEsol); by 0.03 eV on average and 0.13 at most with a cutoff of 600 eV and exact projectors (9 holes, in r²SCAN). Between our thin slabs of one compound, the distance of the substrate's own lines from each other varies by up to about 0.4 eV (0.7 in SrTiO₃). No shift of a surface species from a free molecule was checked against measurements, and such a one also has the error of the face's vacuum level. The lines are for this coverage, and include the field of the species in the other cells. In three PBEsol tests outside metals, a quarter of the coverage moved a line by 0.14 to 0.37 eV, or 14 to 27% of the species' change to the vacuum level. A line also depends on its structure: bonds 0.02 Å shorter moved one molecule's Hf 4f by 0.22 eV.", "substrate": {"about": "Its own lines are of a hole on one atom near the clean slab's middle, which is only 5 Å under its outermost atoms, moved by their initial-state shifts to the mean of that element's atoms there.", "binding_energy_eV": {"Al 2p3/2": {"r²SCAN": 79.2, "HSE06": 79.16, "PBEsol": 78.93}, "O 1s": {"r²SCAN": 536.03, "HSE06": 535.99, "PBEsol": 536.04}}, "standard_deviation_of_those_atoms'_levels_in_r²SCAN_eV": {"Al": 0.38, "O": 0.44}, "electronic_permittivity_in_the_slab's_middle_in_r²SCAN": 2.8, "change_of_the_vacuum_level_from_the_clean_face's_in_r²SCAN_eV": -0.24}, "lines": [{"line": "C 1s", "atom": "C1", "which_is": "C in CHF2, bonded to H and 2 F, and to O of the surface", "atoms_like_it_with_itself": 1, "bond_lengths_ang": {"H": [1.09], "F": [1.35, 1.37], "surface O": [1.37]}, "height_over_the_clean_face's_outermost_heavy_atom_ang": 0.5, "binding_energy_eV": {"r²SCAN": 297.46, "HSE06": 297.65, "PBEsol": 297.19}, "shifts": [{"from": "free CF2's C bonded to 2 F", "eV": {"r²SCAN": -0.73, "HSE06": -0.91, "PBEsol": -0.93}, "initial-state_part_in_r²SCAN_eV": 1.08, "final-state_part_in_r²SCAN_eV": -1.81}], "in_r²SCAN": {"bader_charge_without_and_with_the_hole_e": [1.74, 0.73], "species'_gain_of_bader_electrons_with_the_hole": 0.68, "correction_for_the_hole's_images_already_included_eV": 3.07}}, {"line": "F 1s", "atom": "F2", "which_is": "F in CHF2, bonded to C", "atoms_like_it_with_itself": 2, "bond_lengths_ang": {"C": [1.37]}, "height_over_the_clean_face's_outermost_heavy_atom_ang": 0.4, "binding_energy_eV": {"r²SCAN": 693.46, "HSE06": 693.47, "PBEsol": 693.37}, "shifts": [{"from": "free CF2's F bonded to C", "eV": {"r²SCAN": -2.03, "HSE06": -2.0, "PBEsol": -2.16}, "initial-state_part_in_r²SCAN_eV": -0.94, "final-state_part_in_r²SCAN_eV": -1.09}], "in_r²SCAN": {"bader_charge_without_and_with_the_hole_e": [-0.67, 0.07], "species'_gain_of_bader_electrons_with_the_hole": 0.18, "correction_for_the_hole's_images_already_included_eV": 3.07}}, {"line": "O 1s", "atom": "O3", "which_is": "surface O bonded to H, and to C of the species", "atoms_like_it_with_itself": 1, "bond_lengths_ang": {"H": [0.97], "species C": [1.37]}, "height_over_the_clean_face's_outermost_heavy_atom_ang": -0.2, "binding_energy_eV": {"r²SCAN": 540.55, "HSE06": 540.59, "PBEsol": 540.45}, "shifts": [{"from": "the substrate's own line", "eV": {"r²SCAN": 4.52, "HSE06": 4.6, "PBEsol": 4.41}, "initial-state_part_in_r²SCAN_eV": 3.19, "final-state_part_in_r²SCAN_eV": 1.33}], "in_r²SCAN": {"bader_charge_without_and_with_the_hole_e": [-1.24, null], "correction_for_the_hole's_images_already_included_eV": 3.0}}, {"line": "Al 2p3/2", "atom": "Al4", "which_is": "surface Al bonded to 4 O", "atoms_like_it_with_itself": 1, "bond_lengths_ang": {"O": [1.74, 1.79, 1.8, 1.82]}, "height_over_the_clean_face's_outermost_heavy_atom_ang": -2.9, "binding_energy_eV": {"r²SCAN": 79.53, "HSE06": 79.51, "PBEsol": 79.31}, "shifts": [{"from": "the substrate's own line", "eV": {"r²SCAN": 0.33, "HSE06": 0.35, "PBEsol": 0.37}, "initial-state_part_in_r²SCAN_eV": 0.1, "final-state_part_in_r²SCAN_eV": 0.23}], "in_r²SCAN": {"bader_charge_without_and_with_the_hole_e": [2.48, 2.94], "correction_for_the_hole's_images_already_included_eV": 2.59}}, {"line": "O 1s", "atom": "O5", "which_is": "surface O bonded to 2 Al", "atoms_like_it_with_itself": 1, "bond_lengths_ang": {"Al": [1.7, 1.71]}, "height_over_the_clean_face's_outermost_heavy_atom_ang": -4.9, "binding_energy_eV": {"r²SCAN": 534.59, "HSE06": 534.52, "PBEsol": 534.65}, "shifts": [{"from": "the substrate's own line", "eV": {"r²SCAN": -1.44, "HSE06": -1.47, "PBEsol": -1.39}, "initial-state_part_in_r²SCAN_eV": -1.38, "final-state_part_in_r²SCAN_eV": -0.06}], "in_r²SCAN": {"bader_charge_without_and_with_the_hole_e": [-1.63, -0.91], "correction_for_the_hole's_images_already_included_eV": 2.5}}, {"line": "O 1s", "atom": "O6", "which_is": "surface O bonded to 2 Al", "atoms_like_it_with_itself": 1, "bond_lengths_ang": {"Al": [1.73, 1.74]}, "height_over_the_clean_face's_outermost_heavy_atom_ang": -2.2, "binding_energy_eV": {"r²SCAN": 535.57, "HSE06": 535.52, "PBEsol": 535.61}, "shifts": [{"from": "the substrate's own line", "eV": {"r²SCAN": -0.46, "HSE06": -0.47, "PBEsol": -0.43}, "initial-state_part_in_r²SCAN_eV": -0.48, "final-state_part_in_r²SCAN_eV": 0.02}], "in_r²SCAN": {"bader_charge_without_and_with_the_hole_e": [-1.62, -0.9], "correction_for_the_hole's_images_already_included_eV": 2.66}}], "agreement_of_the_functionals": {"shifts_whose_sign_they_agree_on": 6, "shifts_whose_sign_they_disagree_on": 0, "their_mean_span": "0.12 eV, or 7% of the shifts' mean size"}, "clean_face's_top_atoms'_binding_energies_in_r²SCAN_eV": ["O bonded to H and 2 Al, 1.3 Å deep: 537.32", "O bonded to H and 2 Al, 2.4 Å deep: 537.54", "Al bonded to 5 O, 1.4 Å deep: 79.40", "Al bonded to 5 O, 3.2 Å deep: 79.84", "O bonded to H and Al, 0.0 Å deep: 536.31", "O bonded to H and Al, 0.5 Å deep: 537.19", "O bonded to H and 3 Al, 2.9 Å deep: 537.35", "Al bonded to 6 O, 2.8 Å deep: 79.67", "O bonded to 3 Al, 2.8 Å deep: 535.97", "O bonded to 3 Al, 2.8 Å deep: 536.76", "Al bonded to 4 O, 3.0 Å deep: 79.31", "O bonded to 2 Al, 2.5 Å deep: 535.84"], "structure": {"about": "In Å, with z along the outward normal. The atoms with lines are numbered, and the rest of the species and the slab's nearest atoms follow.", "cell_ang": [[10.363, 0.0, 0.0], [-0.074, 10.699, 0.0], [0.0, 0.0, 24.0]], "atoms": ["C1 0.00 0.00 0.00", "F2 -1.32 0.34 -0.14", "O3 0.27 -1.14 -0.71", "Al4 2.16 1.43 -3.48", "O5 4.44 1.65 -5.40", "O6 0.87 0.52 -2.76", "H 0.62 0.80 -0.38", "F 0.19 -0.22 1.32", "H -0.27 -1.87 -0.37", "Al 3.17 0.80 -6.14", "Al 5.22 3.13 -5.76", "Al 0.05 -0.98 -3.04", "O 2.14 3.20 -3.25", "O 3.74 0.66 -3.05", "O 1.67 1.22 -5.22", "H -2.07 -0.48 -2.06", "O -0.04 -0.82 -4.86", "Al -0.21 1.06 -5.13", "O -1.74 -1.25 -2.56", "O 3.55 -0.94 -5.63", "O 0.71 -2.72 -2.93", "O 6.98 2.74 -5.61", "O 3.19 1.08 -7.84", "O 4.71 4.35 -4.62", "Al 4.26 -0.80 -3.98", "H 6.15 0.43 -0.31", "O 4.75 3.89 -7.31", "Al 0.62 3.94 -3.96", "O -1.90 0.87 -4.26", "O -0.55 2.78 -4.48", "O 6.02 -0.69 -3.82", "Al 5.20 1.35 -2.26"]}, "run_times": ["the ground state of a slab in VASP, in PBEsol and then r²SCAN and then HSE06, with its answer to a field (114 atoms): 724 s on 16 vCPUs (Intel Xeon).", "a core hole of a slab in VASP, in PBEsol and then r²SCAN and then HSE06, 6 runs (114 atoms): 357 to 539 s each on 16 vCPUs (AMD EPYC, Intel Xeon)."]}